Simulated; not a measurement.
{"formula": "CsYScI6", "space_group": "C2", "property": "refractive index and optical absorption", "method": {"name": "r²SCAN+rVV10 by independent particles, moved to HSE06's gap, without excitons, local fields, phonons or spin–orbit coupling", "program": "dft", "known_error": "We have no test on magnets, and in our tests on 54 other crystals with direct gaps over 1.2 eV, it missed the refractive index measured below the gap by 3% on average."}, "notes": ["In a magnet one shift for all transitions is crude, and those within an ion's own shell, which colour many such crystals, are missing. If p, d or f levels of I form a band edge, spin–orbit coupling mixes them, which can brighten a weak or forbidden transition, though not one that parity forbids, and can shrink the spread between polarisations.", "The onsets share the error of HSE06's gap. We have no test on such magnets, and in our tests on 44 magnetic insulators of 3d metals HSE06 missed the measured gap by 0.7 eV on average.", "The remaining notes are on the crystal's structure and ground state.", "Without a U, the gap in r²SCAN+rVV10 of a compound with moments on an open d shell can be several times too narrow.", "r²SCAN+rVV10 can choose the wrong magnetic order, or give one to a crystal that really has none."], "values": {"refractive_index_at_long_wavelengths": 1.97, "electronic_permittivity": 3.88, "refractive_index_at_589_nm": 2.0, "refractive_index_at_589_nm_by_polarisation": {"at 23° from a": 1.85, "at 26° from c": 1.94, "along b": 2.2}, "birefringence_at_long_wavelengths": 0.189, "birefringence_at_589_nm": 0.353, "abbe_number": null, "onset_of_direct_absorption_at_1_per_μm_eV": 1.93, "onset_above_band_gap_eV": 0.35, "onset_of_direct_absorption_at_10_per_μm_eV": 1.98, "direct_absorption_at_589_nm_per_μm": 2.5, "efficiency_of_an_ideal_solar_cell_0.5_μm_thick_by_direct_absorption_percent": 17.3}, "structure": {"cell": {"a": 7.501, "b": 12.723, "c": 9.012, "beta": 93.28}, "sites": [["Cs", "2a", 0, 0, 0], ["Y", "2b", 0, 0.6496, 0.5], ["Sc", "2b", 0, 0.35, 0.5], ["I", "4c", 0.13, 0.4955, 0.2793], ["I", "4c", 0.1544, 0.1775, 0.3143], ["I", "4c", 0.1645, 0.8282, 0.3182]], "relaxed_in": "r²SCAN+rVV10", "starting_structure": "a calculated one from the Alexandria database"}, "ground_state": {"method": "r²SCAN+rVV10", "program": "dft", "energy_above_hull_meV_per_atom": 61, "magnetic_order": "antiferromagnetic"}, "notes_on_the_results": {"notes": ["Every transition is moved up by 0.78 eV, which makes the least direct gap 1.60 eV, as in HSE06. The band gap in HSE06 is 1.58 eV, and without phonons nothing is absorbed between the two.", "The transition across r²SCAN+rVV10's least direct gap is forbidden or nearly so: its Kane energy 2|p|²/m is under 0.01 eV. No transition at that point up to 3.0 eV higher has a mean Kane energy of 1 eV.", "Direct absorption that is under 1 per μm, but can still matter in a thick piece, begins at the least direct gap of 1.60 eV.", "Some polarisation reaches 1 per μm at 1.76 eV, and at 1.97 eV all of them do, a spread of 0.22 eV. The first polarisation lies along b and the last at 20° from c, 90° apart. In between, the strongest absorption falls back to 0.17 per μm, at 1.87 eV.", "Up to 9 eV, the mean ε₂, smoothed by 0.1 eV, has 6 peaks, of which the lowest in energy and the most prominent are 0.94 at 2.0 eV, 3.1 at 2.5 eV, 3.8 at 5.2 eV and 4.5 at 7.8 eV.", "Light of 589 nm lies above the direct gap, so the index there is the real part of a complex one, which we haven't tested and which can change fast with the wavelength. The mean index doesn't rise from 656 nm to 486, where it is 2.25 and 1.02, so it has no Abbe number.", "Sunlight (AM1.5G) offers 26.1 mA/cm² above the band gap of 1.58 eV, of which a film 500 nm thick on a mirror, with no reflection at its front, absorbs 14.8. With only the radiative loss of a perfect absorber with that gap, a film's efficiency would be 17.3%."]}, "run_times": {"this_property": ["HSE06 single point with band energies (18 atoms, 12 k-points, bands at 3 k-points, spin-polarised): 2.7 min on 32 vCPUs (Intel Xeon).", "r²SCAN+rVV10 single point with independent-particle optics (18 atoms, 45 k-points, 292 bands, k·p interpolation between the k-points, spin-polarised): 6.5 min on 16 vCPUs (Intel Xeon).", "r²SCAN+rVV10 single point with independent-particle optics (18 atoms, 45 k-points, 1 k-point for the optics, 55 empty bands, spin-polarised): 2.9 min on 16 vCPUs (Intel Xeon).", "Together these used 3.9 vCPU-hours."]}}